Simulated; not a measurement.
{"formula": "In4Se3", "space_group": "Pnnm", "property": "sound speeds, the Debye temperature, and rough estimates of the thermal conductivity", "method": {"name": "Christoffel's equation for sound, starting from the crystal as relaxed in PBE+D3", "program": "dft", "run_in": "PBE+D3", "by_quantity": ["Debye temperature, longitudinal speed of sound, transverse speed of sound: PBE+D3, from the elastic constants"], "in_general": "The elastic constants, from strained cells in the ground state's own method, give the speeds and the Debye temperature. Cahill's model gives the conductivity of a glass, and Slack's formula a rough one for the crystal, with no scattering calculated and the anharmonicity guessed from Poisson's ratio. In our test on 51 measured crystals, with r²SCAN's elastic constants, Slack's was typically off by a factor of 2.6, either way. The ground state's own program gives the stresses. Our own scripts fit the elastic constants to them, and apply the published formulas."}, "structure": {"cell": {"a": 12.328, "b": 15.145, "c": 4.129}, "sites": [["In", "4g", 0.0227, 0.1837, 0], ["In", "4g", 0.1021, 0.4236, 0], ["In", "4g", 0.1437, 0.028, 0], ["In", "4g", 0.1619, 0.7079, 0], ["Se", "4g", 0.3442, 0.4173, 0], ["Se", "4g", 0.3513, 0.0913, 0], ["Se", "4g", 0.3635, 0.7694, 0]], "relaxed_in": "PBE+D3", "starting_structure": "a calculated one from the Materials Project"}, "values": {"longitudinal_sound_speed_of_a_polycrystal_in_km/s": 3.08, "shear_sound_speed_of_a_polycrystal_in_km/s": 1.71, "Debye_mean_of_the_sound_speeds_in_km/s": 1.88, "highest_sound_speed_in_any_direction_in_km/s": 3.46, "lowest_sound_speed_in_any_direction_in_km/s": 1.27, "acoustic_impedance_of_a_polycrystal_in_MRayl": 18.5, "Debye_temperature_from_the_elastic_constants_in_K": 186, "least_lattice_thermal_conductivity_at_300_K_by_Cahill's_model_in_W/(m_K)": 0.39, "lattice_thermal_conductivity_at_300_K_by_Slack's_formula_in_W/(m_K)": 0.8}, "notes_on_the_results": {"notes": ["Sound, from the elastic constants by the DFT code's PBE+D3: in a polycrystal 3.08 km/s lengthwise and 1.71 in shear, from a bulk modulus of 33.4 GPa, a shear modulus of 17.5 GPa and a density of 6.00 g/cm³. Its acoustic impedance is 18.5 MRayl.", "The three waves' speeds in km/s are 3.24, 1.72 and 1.61 along a; 2.61, 2.18 and 1.72 along b; 3.25, 2.18 and 1.61 along c. Over all directions they range from 1.27 to 3.46.", "Debye temperature: 186 K, from a mean speed of 1.88 km/s, which is over the single crystal's directions and weights the slowest waves most.", "Cahill's model gives 0.39 W/(m K) at 300 K for the conductivity that its lattice would have as a glass, which is roughly the least that it could have.", "Slack's formula gives 0.82 W/(m K) at 300 K, for 28 atoms in the primitive cell and a Grüneisen parameter of 1.64, which is only guessed from Poisson's ratio, 0.28. No scattering of phonons was calculated."]}, "run_times": {"this_calculation": ["PBE+D3 relaxation in a fixed cell for the elastic constants, 7 runs (28 atoms, 300 k-points): from 2.5 min (5 steps) to 8.9 min (6 steps) on 16 vCPUs, summing to 39 min.", "PBE+D3 single point for the elastic constants (28 atoms, 300 k-points): 40 s on 16 vCPUs (AMD EPYC).", "Together these used 11 vCPU-hours."]}}